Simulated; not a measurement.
{"formula": "BaAu2SiSe3S", "space_group": "P1", "property": "Mössbauer parameters", "of": {"nucleus": "197Au"}, "method": {"name": "r²SCAN+rVV10", "program": "dft", "known_error": "Those of linear gold(I) were 11 to 38% too small, and those of square-planar gold(III) up to 1.9 mm/s off, most of all where the measured one is near zero."}, "notes": ["Spin–orbit coupling is left out, which can move the gradients at and beside Au. In our tests it moved some heavy elements' by next to nothing, and Bi's in Bi₂Se₃ by over half."], "caution": "The crystal's structure or ground state is in some doubt; see the notes after the results.", "values": {"sites": {"Au1": {"isomer_shift_mm_per_s": null, "quadrupole_splitting_mm_per_s": -4.23, "Vzz_1e21_V_per_m2": -39.8, "asymmetry": 0.07, "Vzz_axis": "towards a neighbouring Se"}, "Au2": {"isomer_shift_mm_per_s": null, "quadrupole_splitting_mm_per_s": -4.28, "Vzz_1e21_V_per_m2": -40.3, "asymmetry": 0.05, "Vzz_axis": "along its bonds to S and Se"}}}, "structure": {"cell": {"a": 6.518, "b": 6.527, "c": 6.517, "alpha": 74.21, "beta": 60.23, "gamma": 60.78}, "sites": [["Ba", "1a", 0, 0, 0], ["Au", "1a", 0.1731, 0.3166, 0.3244], ["Au", "1a", 0.8344, 0.6671, 0.6837], ["Si", "1a", 0.4877, 0.5002, 0.5113], ["Se", "1a", 0.4648, 0.5118, 0.1677], ["Se", "1a", 0.5375, 0.8301, 0.4942], ["Se", "1a", 0.8411, 0.1634, 0.5232], ["S", "1a", 0.1521, 0.4924, 0.8264]], "relaxed_in": "r²SCAN+rVV10", "starting_structure": "a calculated one from the Open Quantum Materials Database"}, "ground_state": {"method": "r²SCAN+rVV10", "program": "dft", "energy_above_hull_meV_per_atom": 46, "magnetic_order": "none"}, "notes_on_the_results": {"notes": ["The parameters are for atoms at rest. Velocities are for the γ ray of 77.3 keV. The splitting has the sign of eQVzz, for the ground level's tabulated quadrupole moment Q of +547 mb (Stone, IAEA, INDC(NDS)-0833, 2021). A site's number counts its element's sites in the structure's order.", "At Au1 the isomer shift comes out as +1.48 mm/s.", "At Au2 the isomer shift comes out as +1.29 mm/s.", "By Löwdin's projections in the DFT code, Au1's d orbitals hold 9.73 electrons, and dxy + dx²−y² − (dxz + dyz)/2 − dz² is +0.17, with z along the axis of Vzz; Au2's d orbitals hold 9.72 electrons, and dxy + dx²−y² − (dxz + dyz)/2 − dz² is +0.18, with z along the axis of Vzz. These counts move charge from anions to cations, so they compare only between sites with like neighbours, and to about 0.03 electron. A positive imbalance makes Vzz more positive, but uneven p orbitals, which aren't counted, often outweigh it.", "The isomer shift is against a source in Pt, from the density at the nucleus by a straight line that is fitted to the measured shifts of 12 sites. It misses those by nearly a fifth of their range, so the shift isn't given as a value.", "The remaining notes are on the crystal's structure and ground state.", "At its size, the gap in r²SCAN+rVV10 is typically 20 to 40% too narrow, by our tests, and can be under half the real one."]}, "run_times": {"this_property": ["r²SCAN+rVV10 single point with electric field gradients (8 atoms, 6×6×6 k-mesh): 87 s on 4 vCPUs (Intel Xeon).", "r²SCAN+rVV10 single point (8 atoms, 6×6×6 k-mesh): 20 s on 16 vCPUs (AMD EPYC).", "Together these used 11 vCPU-minutes."]}}